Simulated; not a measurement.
{"formula": "GdNiAl", "space_group": "P-62m", "property": "Bader charges", "method": {"name": "r²SCAN, with Bader's analysis of the density", "program": "our DFT code", "known_error": "In our tests on over 100 crystals, our DFT code's and VASP's mean charges of an element differed by 0.01 e in the median, and by about 0.3 e at most, in perchlorates, where our DFT code's match a calculation with all the electrons."}, "notes": ["Sites are numbered by element in the order of the structure's list, and are given only where an element's atoms differ by 0.05 e or more.", "A Bader charge is not an oxidation state: in a salt it's usually smaller, and in an alloy it also counts how the atoms share the space.", "Our own script averages the atoms' charges, and gives any maximum of the density on a bond between two like atoms of a non-metal or metalloid to those atoms.", "Electrons between the atoms, as in an electride, count as an atom's unless the density has a maximum there.", "The remaining notes are on the crystal's structure and ground state.", "A real form can lie above another if it is made at high pressure or temperature. DFT can also misrank two forms, as r²SCAN puts rutile above anatase, and hcp Co above bcc.", "r²SCAN can choose the wrong magnetic order in a metal."], "caution": "The crystal's structure or ground state is in some doubt; see the notes after the results.", "structure": {"cell": {"a": 6.891, "c": 4.003}, "sites": [["Gd", "3f", 0.4174, 0, 0], ["Ni", "1a", 0, 0, 0], ["Ni", "2d", "1/3", "2/3", 0.5], ["Al", "3g", 0.7692, 0, 0.5]], "relaxed_in": "r²SCAN", "starting_structure": "a calculated one from the Materials Project"}, "values": {"mean_charges_e": {"Gd": 1.34, "Ni": -1.9, "Al": 0.55}, "charges_of_unlike_sites_e": {"Ni1": -2.64, "Ni2": -1.52}, "mean_basin_volumes_Å3": {"Gd": 17.8, "Ni": 22.6, "Al": 14.5}}, "ground_state": {"method": "r²SCAN", "program": "our DFT code", "energy_above_hull_meV_per_atom": 6, "magnetic_order": "ferromagnetic", "kind_of_order_is_decided_in_this_method": false}, "notes_on_the_results": {"notes": ["The remaining notes are on the crystal's structure and ground state.", "The crystal lies 6 meV per atom above another structure of this formula, one built by analogy with a form of LaNiAl, in space group Pnma.", "The magnetic order is undecided, since the lowest states are too close to rank with confidence."]}, "run_times": {"this_property": ["Our DFT code, r²SCAN single point with Bader charges (9 atoms, 768 k-points, spin-polarised): 2.6 min on 4 vCPUs (AMD EPYC)."]}}